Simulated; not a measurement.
{"material": "amorphous Al₀.₆Si₀.₄O₀.₆₈N₀.₆₈ on 4H-SiC", "family": "amorphous insulators on GaN and silicon carbide", "design": {"channel": "4H-SiC", "host": "Al", "guest": "Si", "share": 0.4, "nitrogen": 0.5}, "what": "one periodic stack of amorphous Al₀.₆Si₀.₄O₀.₆₈N₀.₆₈ and 4H-SiC(0001), with two interfaces", "formula": "Al31C120H24N41O39Si141", "method": "Quenched from the melt with the learned potential PET-MAD, and partly relaxed in r²SCAN with the channel's inner planes held. The barriers use this stack's line-up, HSE06 edges for the channel, and dielectric-dependent PBE0 edges for the vibrating glass. The channel is two mirrored halves, whose backs are capped with hydrogen and face each other across a gap.", "check_against_measurements": {"summary": "Barriers for holes were compared with 18 photoemission values from three groups, mostly of simple oxides on GaN. A change of insulator within one group's values was 0.63 eV off, against 1.03 eV for predicting no change, but among the metal oxides alone it was hardly better than predicting no change. Barriers for electrons failed the same check (1.6 eV off, no better than no change), and oxynitrides, the interface's own dipole and the other properties are unchecked.", "properties": {"barrier for holes": {"bar": "missed, with an error in a change of 0.63 eV, where 0.5 was allowed and predicting no change gives 1.03", "least_change_taken_as_resolved": "0.65 eV"}}, "failed": {"barrier for electrons": "an error in a change of 1.63 eV, against a bar of 0.50 and 1.60 for predicting no change"}}, "known_limit": "Against 12 measured cases on GaN and SiC, ten of this method's conduction edges were within about 0.8 eV, as often high as low. MgO's was about 3 eV too low, and that of an oxide of Al and Ti 1.5 eV too high. So a change in the barrier for electrons between insulators was no better than predicting none.", "caveats": ["By our own rule, a cell is partly crystallised if its cations' strongest Bragg peak is over half a perfect crystal's. Glassy ones have 0.15 to 0.4 of it, and some lie between.", "The hybrid's gaps of these glasses can miss those of real films by about 2 eV either way. Silica's is 9.9 eV against a measured 8.9 (Afanas'ev and Stesmans, 2000), and MgO's barriers on GaN are 2.3 eV for holes and 0.1 for electrons, against a measured 1.2 and 2.8 (Supardan and colleagues, 2019)."], "against_photoemission": "This very pair wasn't compared. In the check's Al₂O₃ on 4H-SiC, the insulator's conduction edge over the channel's valence edge is 0.82 eV below one group's measured value, and the barrier for holes is 0.71 eV above one group's measured value. Nitrogen moves the valence edge, and this design may miss by another amount.", "quench_ps": 13.8, "partly_crystallised": false, "strongest_bragg_peak_of_the_cations": 0.343, "barriers_ev": {"electrons": 2.384, "holes": -0.004}, "r2scan_gap_at_one_k_point_ev": 0.85, "largest_force_left_ev_angstrom": 0.066, "structure_from_learned_potential": {"lattice_angstrom": [[9.228, 5.328, 0.0], [-9.228, 5.328, 0.0], [0.0, 0.0, 46.864]], "sites_fractional": [["Si", 0.0037, 0.5045, 0.5864], ["Si", 0.1666, 0.8305, 0.5856], ["Si", 0.0044, 0.9996, 0.5855], ["Si", 0.1773, 0.3463, 0.5858], ["Si", 0.3423, 0.6744, 0.5866], ["Si", 0.339, 0.172, 0.5783], ["Si", 0.5049, 0.5058, 0.5842], ["Si", 0.6699, 0.8356, 0.5869], ["Si", 0.5135, 0.0073, 0.5869], ["Si", 0.6706, 0.3343, 0.5839], ["Si", 0.832, 0.6638, 0.5844], ["Si", 0.842, 0.174, 0.5834], ["C", 0.1736, 0.6703, 0.5723], ["C", 0.3388, 0.0022, 0.5743], ["C", 0.1706, 0.1726, 0.5729], ["C", 0.3395, 0.508, 0.5713], ["C", 0.5051, 0.8388, 0.5725], ["C", 0.5045, 0.3377, 0.5704], ["C", 0.6691, 0.6714, 0.571], ["C", 0.8378, 0.0023, 0.5728], ["C", 0.6717, 0.1689, 0.5706], ["C", 0.8362, 0.4999, 0.5707], ["C", 0.0036, 0.8339, 0.5712], ["C", 0.0085, 0.339, 0.5716], ["Si", 0.1676, 0.6668, 0.5316], ["Si", 0.3343, 0.9995, 0.5311], ["Si", 0.1667, 0.1679, 0.5308], ["Si", 0.3342, 0.5023, 0.5311], ["Si", 0.5008, 0.834, 0.5316], ["Si", 0.5012, 0.3347, 0.53], ["Si", 0.6669, 0.6681, 0.5311], ["Si", 0.8333, 0.9993, 0.5316], ["Si", 0.6676, 0.1667, 0.5307], ["Si", 0.8343, 0.4999, 0.5311], ["Si", 1.0, 0.8324, 0.5312], ["Si", 0.0017, 0.3349, 0.5312], ["C", 0.1667, 0.5, 0.5177], ["C", 0.3333, 0.8333, 0.5177], ["C", 0.1667, 1.0, 0.5177], ["C", 0.3333, 0.3333, 0.5177], ["C", 0.5, 0.6667, 0.5177], ["C", 0.5, 0.1667, 0.5177], ["C", 0.6667, 0.5, 0.5177], ["C", 0.8333, 0.8333, 0.5177], ["C", 0.6667, 1.0, 0.5177], ["C", 0.8333, 0.3333, 0.5177], ["C", 0.0, 0.6667, 0.5177], ["C", 0.0, 0.1667, 0.5177], ["Si", 0.1667, 0.5, 0.4773], ["Si", 0.3333, 0.8333, 0.4773], ["Si", 0.1667, 1.0, 0.4773], ["Si", 0.3333, 0.3333, 0.4773], ["Si", 0.5, 0.6667, 0.4773], ["Si", 0.5, 0.1667, 0.4773], ["Si", 0.6667, 0.5, 0.4773], ["Si", 0.8333, 0.8333, 0.4773], ["Si", 0.6667, 1.0, 0.4773], ["Si", 0.8333, 0.3333, 0.4773], ["Si", 0.0, 0.6667, 0.4773], ["Si", 0.0, 0.1667, 0.4773], ["C", 0.1667, 0.6667, 0.4638], ["C", 0.3333, 0.0, 0.4638], ["C", 0.1667, 0.1667, 0.4638], ["C", 0.3333, 0.5, 0.4638], ["C", 0.5, 0.8333, 0.4638], ["C", 0.5, 0.3333, 0.4638], ["C", 0.6667, 0.6667, 0.4638], ["C", 0.8333, 0.0, 0.4638], ["C", 0.6667, 0.1667, 0.4638], ["C", 0.8333, 0.5, 0.4638], ["C", 0.0, 0.8333, 0.4638], ["C", 0.0, 0.3333, 0.4638], ["Si", 0.1667, 0.6667, 0.4236], ["Si", 0.3333, 0.0, 0.4236], ["Si", 0.1667, 0.1667, 0.4236], ["Si", 0.3333, 0.5, 0.4236], ["Si", 0.5, 0.8333, 0.4236], ["Si", 0.5, 0.3333, 0.4236], ["Si", 0.6667, 0.6667, 0.4236], ["Si", 0.8333, 0.0, 0.4236], ["Si", 0.6667, 0.1667, 0.4236], ["Si", 0.8333, 0.5, 0.4236], ["Si", 0.0, 0.8333, 0.4236], ["Si", 0.0, 0.3333, 0.4236], ["C", 1.0, 0.5, 0.4103], ["C", 0.1667, 0.8333, 0.4103], ["C", 0.0, 0.0, 0.4103], ["C", 0.1667, 0.3333, 0.4103], ["C", 0.3333, 0.6667, 0.4103], ["C", 0.3333, 0.1667, 0.4103], ["C", 0.5, 0.5, 0.4103], ["C", 0.6667, 0.8333, 0.4103], ["C", 0.5, 1.0, 0.4103], ["C", 0.6667, 0.3333, 0.4103], ["C", 0.8333, 0.6667, 0.4103], ["C", 0.8333, 0.1667, 0.4103], ["Si", 1.0, 0.5, 0.3699], ["Si", 0.1667, 0.8333, 0.3699], ["Si", 0.0, 0.0, 0.3699], ["Si", 0.1667, 0.3333, 0.3699], ["Si", 0.3333, 0.6667, 0.3699], ["Si", 0.3333, 0.1667, 0.3699], ["Si", 0.5, 0.5, 0.3699], ["Si", 0.6667, 0.8333, 0.3699], ["Si", 0.5, 1.0, 0.3699], ["Si", 0.6667, 0.3333, 0.3699], ["Si", 0.8333, 0.6667, 0.3699], ["Si", 0.8333, 0.1667, 0.3699], ["C", 0.1667, 0.6667, 0.3564], ["C", 0.3333, 0.0, 0.3564], ["C", 0.1667, 0.1667, 0.3564], ["C", 0.3333, 0.5, 0.3564], ["C", 0.5, 0.8333, 0.3564], ["C", 0.5, 0.3333, 0.3564], ["C", 0.6667, 0.6667, 0.3564], ["C", 0.8333, 0.0, 0.3564], ["C", 0.6667, 0.1667, 0.3564], ["C", 0.8333, 0.5, 0.3564], ["C", 0.0, 0.8333, 0.3564], ["C", 0.0, 0.3333, 0.3564], ["H", 0.1667, 0.6667, 0.3336], ["H", 0.3333, 0.0, 0.3336], ["H", 0.1667, 0.1667, 0.3336], ["H", 0.3333, 0.5, 0.3336], ["H", 0.5, 0.8333, 0.3336], ["H", 0.5, 0.3333, 0.3336], ["H", 0.6667, 0.6667, 0.3336], ["H", 0.8333, 0.0, 0.3336], ["H", 0.6667, 0.1667, 0.3336], ["H", 0.8333, 0.5, 0.3336], ["H", 0.0, 0.8333, 0.3336], ["H", 0.0, 0.3333, 0.3336], ["Si", 0.9985, 0.5031, 0.9997], ["Si", 0.1613, 0.8328, 0.9988], ["Si", 0.007, 0.0126, 0.9956], ["Si", 0.1638, 0.336, 0.0021], ["Si", 0.328, 0.6724, 0.0015], ["Si", 0.3339, 0.1683, 0.0023], ["Si", 0.4961, 0.508, 0.0022], ["Si", 0.6665, 0.8435, 0.9994], ["Si", 0.4994, 0.0052, 0.0016], ["Si", 0.6631, 0.3403, 0.0005], ["Si", 0.8247, 0.6663, 0.998], ["Si", 0.8296, 0.1703, 0.0001], ["C", 0.1615, 0.6697, 0.0143], ["C", 0.3299, 0.9987, 0.0137], ["C", 0.1674, 0.17, 0.0134], ["C", 0.3298, 0.5044, 0.014], ["C", 0.4992, 0.8389, 0.014], ["C", 0.4977, 0.3399, 0.0144], ["C", 0.6652, 0.6739, 0.0131], ["C", 0.837, 0.0059, 0.0119], ["C", 0.6641, 0.1726, 0.0138], ["C", 0.8311, 0.5045, 0.0125], ["C", 0.9947, 0.8378, 0.0101], ["C", 0.9962, 0.3356, 0.0138], ["Si", 0.1656, 0.6673, 0.054], ["Si", 0.3326, 0.9987, 0.0541], ["Si", 0.1659, 0.1664, 0.0539], ["Si", 0.3328, 0.5006, 0.0544], ["Si", 0.5001, 0.8347, 0.0541], ["Si", 0.4998, 0.3346, 0.0544], ["Si", 0.6672, 0.6686, 0.0537], ["Si", 0.8348, 0.0008, 0.0529], ["Si", 0.6665, 0.1679, 0.054], ["Si", 0.8332, 0.5011, 0.0534], ["Si", 0.9985, 0.8342, 0.0524], ["Si", 0.9989, 0.3336, 0.054], ["C", 0.1667, 0.5, 0.067], ["C", 0.3333, 0.8333, 0.067], ["C", 0.1667, 1.0, 0.067], ["C", 0.3333, 0.3333, 0.067], ["C", 0.5, 0.6667, 0.067], ["C", 0.5, 0.1667, 0.067], ["C", 0.6667, 0.5, 0.067], ["C", 0.8333, 0.8333, 0.067], ["C", 0.6667, 1.0, 0.067], ["C", 0.8333, 0.3333, 0.067], ["C", 0.0, 0.6667, 0.067], ["C", 0.0, 0.1667, 0.067], ["Si", 0.1667, 0.5, 0.1075], ["Si", 0.3333, 0.8333, 0.1075], ["Si", 0.1667, 1.0, 0.1075], ["Si", 0.3333, 0.3333, 0.1075], ["Si", 0.5, 0.6667, 0.1075], ["Si", 0.5, 0.1667, 0.1075], ["Si", 0.6667, 0.5, 0.1075], ["Si", 0.8333, 0.8333, 0.1075], ["Si", 0.6667, 1.0, 0.1075], ["Si", 0.8333, 0.3333, 0.1075], ["Si", 0.0, 0.6667, 0.1075], ["Si", 0.0, 0.1667, 0.1075], ["C", 0.1667, 0.6667, 0.1209], ["C", 0.3333, 0.0, 0.1209], ["C", 0.1667, 0.1667, 0.1209], ["C", 0.3333, 0.5, 0.1209], ["C", 0.5, 0.8333, 0.1209], ["C", 0.5, 0.3333, 0.1209], ["C", 0.6667, 0.6667, 0.1209], ["C", 0.8333, 0.0, 0.1209], ["C", 0.6667, 0.1667, 0.1209], ["C", 0.8333, 0.5, 0.1209], ["C", 0.0, 0.8333, 0.1209], ["C", 0.0, 0.3333, 0.1209], ["Si", 0.1667, 0.6667, 0.1612], ["Si", 0.3333, 0.0, 0.1612], ["Si", 0.1667, 0.1667, 0.1612], ["Si", 0.3333, 0.5, 0.1612], ["Si", 0.5, 0.8333, 0.1612], ["Si", 0.5, 0.3333, 0.1612], ["Si", 0.6667, 0.6667, 0.1612], ["Si", 0.8333, 0.0, 0.1612], ["Si", 0.6667, 0.1667, 0.1612], ["Si", 0.8333, 0.5, 0.1612], ["Si", 0.0, 0.8333, 0.1612], ["Si", 0.0, 0.3333, 0.1612], ["C", 1.0, 0.5, 0.1745], ["C", 0.1667, 0.8333, 0.1745], ["C", 0.0, 0.0, 0.1745], ["C", 0.1667, 0.3333, 0.1745], ["C", 0.3333, 0.6667, 0.1745], ["C", 0.3333, 0.1667, 0.1745], ["C", 0.5, 0.5, 0.1745], ["C", 0.6667, 0.8333, 0.1745], ["C", 0.5, 1.0, 0.1745], ["C", 0.6667, 0.3333, 0.1745], ["C", 0.8333, 0.6667, 0.1745], ["C", 0.8333, 0.1667, 0.1745], ["Si", 1.0, 0.5, 0.2149], ["Si", 0.1667, 0.8333, 0.2149], ["Si", 0.0, 0.0, 0.2149], ["Si", 0.1667, 0.3333, 0.2149], ["Si", 0.3333, 0.6667, 0.2149], ["Si", 0.3333, 0.1667, 0.2149], ["Si", 0.5, 0.5, 0.2149], ["Si", 0.6667, 0.8333, 0.2149], ["Si", 0.5, 1.0, 0.2149], ["Si", 0.6667, 0.3333, 0.2149], ["Si", 0.8333, 0.6667, 0.2149], ["Si", 0.8333, 0.1667, 0.2149], ["C", 0.1667, 0.6667, 0.2284], ["C", 0.3333, 0.0, 0.2284], ["C", 0.1667, 0.1667, 0.2284], ["C", 0.3333, 0.5, 0.2284], ["C", 0.5, 0.8333, 0.2284], ["C", 0.5, 0.3333, 0.2284], ["C", 0.6667, 0.6667, 0.2284], ["C", 0.8333, 0.0, 0.2284], ["C", 0.6667, 0.1667, 0.2284], ["C", 0.8333, 0.5, 0.2284], ["C", 0.0, 0.8333, 0.2284], ["C", 0.0, 0.3333, 0.2284], ["H", 0.1667, 0.6667, 0.2512], ["H", 0.3333, 0.0, 0.2512], ["H", 0.1667, 0.1667, 0.2512], ["H", 0.3333, 0.5, 0.2512], ["H", 0.5, 0.8333, 0.2512], ["H", 0.5, 0.3333, 0.2512], ["H", 0.6667, 0.6667, 0.2512], ["H", 0.8333, 0.0, 0.2512], ["H", 0.6667, 0.1667, 0.2512], ["H", 0.8333, 0.5, 0.2512], ["H", 0.0, 0.8333, 0.2512], ["H", 0.0, 0.3333, 0.2512], ["Al", 0.8309, 0.6862, 0.6913], ["Si", 0.2213, 0.4561, 0.6928], ["Al", 0.6752, 0.5484, 0.8382], ["N", 0.8711, 0.4679, 0.8047], ["N", 0.1917, 0.952, 0.7183], ["O", 0.9784, 0.8068, 0.6682], ["O", 0.7853, 0.2583, 0.663], ["O", 0.3758, 0.282, 0.8728], ["O", 0.1676, 0.6509, 0.7624], ["O", 0.5243, 0.0386, 0.964], ["N", 0.819, 0.1675, 0.9634], ["N", 0.5016, 0.4968, 0.6204], ["N", 0.9688, 0.7127, 0.7673], ["Al", 0.3449, 0.8774, 0.8377], ["Al", 0.2902, 0.5797, 0.7554], ["Al", 0.6654, 0.9563, 0.8251], ["Si", 0.4274, 0.2951, 0.9051], ["N", 0.8347, 0.2193, 0.7674], ["O", 0.2054, 0.3743, 0.6208], ["O", 0.7046, 0.7207, 0.7528], ["Si", 0.9899, 0.1613, 0.8361], ["N", 0.6576, 0.6886, 0.697], ["Al", 0.2715, 0.2729, 0.843], ["Si", 0.1365, 0.7639, 0.784], ["Al", 0.4821, 0.6896, 0.9497], ["O", 0.5071, 0.5291, 0.9657], ["O", 0.7584, 0.8051, 0.8948], ["O", 0.6805, 0.176, 0.7164], ["Al", 0.144, 0.3806, 0.8871], ["N", 0.1272, 0.1623, 0.8151], ["N", 0.0479, 0.041, 0.9579], ["O", 0.454, 0.141, 0.7515], ["N", 0.3554, 0.281, 0.7779], ["N", 0.6558, 0.3214, 0.6201], ["Al", 0.8145, 0.0322, 0.764], ["Al", 0.0797, 0.9036, 0.94], ["Si", 0.5362, 0.8645, 0.6411], ["Si", 0.5317, 0.5144, 0.6903], ["O", 0.2831, 0.2647, 0.9243], ["O", 0.0395, 0.8697, 0.905], ["O", 0.5995, 0.3593, 0.8348], ["Al", 0.9703, 0.3318, 0.9475], ["N", 0.0144, 0.5052, 0.9632], ["N", 0.647, 0.855, 0.9629], ["N", 0.8619, 0.6512, 0.8537], ["O", 0.6547, 0.8394, 0.6221], ["Al", 0.4452, 0.4685, 0.7938], ["O", 0.9665, 0.6473, 0.7066], ["N", 0.4333, 0.9127, 0.7247], ["O", 0.7857, 0.6343, 0.9625], ["O", 0.9462, 0.4094, 0.7314], ["Al", 0.6667, 0.4925, 0.6347], ["Si", 0.3322, 0.9779, 0.7388], ["O", 0.1496, 0.8119, 0.621], ["N", 0.4055, 0.07, 0.8245], ["N", 0.0172, 0.5106, 0.6221], ["N", 0.0248, 0.0968, 0.7577], ["O", 0.9024, 0.8521, 0.7178], ["O", 0.5656, 0.6039, 0.859], ["N", 0.2398, 0.9358, 0.7719], ["O", 0.3512, 0.1547, 0.9679], ["N", 0.7149, 0.9036, 0.7923], ["Si", 0.5717, 0.197, 0.8363], ["N", 0.8226, 0.6573, 0.6201], ["O", 0.4697, 0.4045, 0.717], ["N", 0.5735, 0.4734, 0.915], ["O", 0.149, 0.3253, 0.967], ["O", 0.8408, 0.1976, 0.6184], ["Si", 0.6059, 0.998, 0.7107], ["Si", 0.1651, 0.2226, 0.78], ["Si", 0.8441, 0.2982, 0.8014], ["Si", 0.6886, 0.1935, 0.6344], ["O", 0.109, 0.2427, 0.8628], ["O", 0.1669, 0.3778, 0.7669], ["Al", 0.1723, 0.6538, 0.6418], ["Si", 0.6357, 0.494, 0.9491], ["Si", 0.1655, 0.6631, 0.9509], ["N", 0.1603, 0.7501, 0.82], ["N", 0.3208, 0.674, 0.9654], ["N", 0.1511, 0.8126, 0.9621], ["N", 0.3601, 0.6807, 0.6269], ["O", 0.3624, 0.884, 0.8803], ["N", 0.2897, 0.5954, 0.7161], ["N", 0.7237, 0.9607, 0.7283], ["O", 0.0142, 0.987, 0.6196], ["N", 0.6538, 0.0115, 0.9122], ["O", 0.612, 0.1567, 0.8665], ["Al", 0.9598, 0.3609, 0.6467], ["N", 0.6514, 0.5879, 0.8001], ["Al", 0.9041, 0.782, 0.8808], ["Si", 0.7707, 0.296, 0.7413], ["N", 0.4433, 0.625, 0.7782], ["Al", 0.7526, 0.9678, 0.8856], ["Al", 0.5031, 0.3235, 0.7454], ["O", 0.1195, 0.4734, 0.6673], ["Al", 0.5869, 0.6341, 0.8954], ["N", 0.702, 0.4028, 0.752], ["Al", 0.0024, 0.5955, 0.7399], ["Al", 0.0264, 0.2833, 0.7403], ["Al", 0.9766, 0.615, 0.8303], ["Al", 0.0456, 0.9276, 0.7439], ["N", 0.0422, 0.277, 0.9182], ["Si", 0.1294, 0.2126, 0.94], ["N", 0.4841, 0.8156, 0.8376], ["N", 0.4676, 0.1642, 0.9164], ["Al", 0.5153, 0.0483, 0.8942], ["N", 0.6331, 0.3418, 0.9633], ["O", 0.3555, 0.4449, 0.8265], ["Si", 0.681, 0.0158, 0.9475], ["N", 0.3723, 0.4812, 0.6719], ["Si", 0.4947, 0.1742, 0.9513], ["Si", 0.3622, 0.5025, 0.6362], ["Si", 0.7323, 0.8097, 0.7231], ["Al", 0.3663, 0.7705, 0.6976], ["Al", 0.3195, 0.7085, 0.8936], ["O", 0.1768, 0.6579, 0.9172], ["O", 0.2262, 0.7628, 0.6737], ["Al", 0.9829, 0.8182, 0.6319], ["O", 0.6582, 0.4925, 0.6721], ["N", 0.8303, 0.0282, 0.8506], ["Al", 0.1132, 0.8163, 0.6915], ["N", 0.5425, 0.8903, 0.677], ["N", 0.5467, 0.0187, 0.6242], ["N", 0.2636, 0.5513, 0.8715], ["O", 0.6863, 0.1662, 0.8154], ["O", 0.1147, 0.3032, 0.7078], ["Al", 0.4092, 0.6166, 0.8442], ["Si", 0.6273, 0.7267, 0.7824], ["Al", 0.7875, 0.5505, 0.7796], ["O", 0.471, 0.6882, 0.9125], ["O", 0.9624, 0.2841, 0.8213], ["Al", 0.3623, 0.1079, 0.7888]]}, "structure_after_r2scan": {"lattice_angstrom": [[9.228, 5.328, 0.0], [-9.228, 5.328, 0.0], [0.0, 0.0, 46.864]], "sites_fractional": [["Si", 0.0012, 0.5, 0.5867], ["Si", 0.164, 0.8264, 0.5859], ["Si", 0.0017, 0.9942, 0.5859], ["Si", 0.1752, 0.3407, 0.5853], ["Si", 0.3397, 0.6685, 0.5866], ["Si", 0.3372, 0.1683, 0.5786], ["Si", 0.5031, 0.5014, 0.584], ["Si", 0.6679, 0.8317, 0.5867], ["Si", 0.5109, 0.0023, 0.5869], ["Si", 0.6682, 0.329, 0.5836], ["Si", 0.8294, 0.6596, 0.5845], ["Si", 0.8399, 0.17, 0.5834], ["C", 0.1714, 0.6661, 0.5723], ["C", 0.3368, 0.9986, 0.5742], ["C", 0.1682, 0.1674, 0.5726], ["C", 0.3376, 0.5037, 0.571], ["C", 0.5026, 0.8342, 0.5724], ["C", 0.5028, 0.3339, 0.57], ["C", 0.6674, 0.6681, 0.5708], ["C", 0.8362, 0.9991, 0.5728], ["C", 0.6698, 0.1644, 0.5704], ["C", 0.8343, 0.4962, 0.5706], ["C", 0.0015, 0.83, 0.571], ["C", 0.0065, 0.335, 0.5716], ["Si", 0.1671, 0.666, 0.5318], ["Si", 0.3341, 0.9991, 0.5311], ["Si", 0.1662, 0.167, 0.5309], ["Si", 0.334, 0.5018, 0.5311], ["Si", 0.5004, 0.8333, 0.5318], ["Si", 0.5009, 0.3342, 0.53], ["Si", 0.6666, 0.6676, 0.5312], ["Si", 0.8332, 0.9988, 0.5318], ["Si", 0.6674, 0.1661, 0.5308], ["Si", 0.8341, 0.4993, 0.5312], ["Si", 0.9994, 0.8317, 0.5313], ["Si", 0.0014, 0.3344, 0.5314], ["C", 0.1667, 0.5, 0.5177], ["C", 0.3333, 0.8333, 0.5177], ["C", 0.1667, 1.0, 0.5177], ["C", 0.3333, 0.3333, 0.5177], ["C", 0.5, 0.6667, 0.5177], ["C", 0.5, 0.1667, 0.5177], ["C", 0.6667, 0.5, 0.5177], ["C", 0.8333, 0.8333, 0.5177], ["C", 0.6667, 1.0, 0.5177], ["C", 0.8333, 0.3333, 0.5177], ["C", 0.0, 0.6667, 0.5177], ["C", 0.0, 0.1667, 0.5177], ["Si", 0.1667, 0.5, 0.4773], ["Si", 0.3333, 0.8333, 0.4773], ["Si", 0.1667, 1.0, 0.4773], ["Si", 0.3333, 0.3333, 0.4773], ["Si", 0.5, 0.6667, 0.4773], ["Si", 0.5, 0.1667, 0.4773], ["Si", 0.6667, 0.5, 0.4773], ["Si", 0.8333, 0.8333, 0.4773], ["Si", 0.6667, 1.0, 0.4773], ["Si", 0.8333, 0.3333, 0.4773], ["Si", 0.0, 0.6667, 0.4773], ["Si", 0.0, 0.1667, 0.4773], ["C", 0.1667, 0.6667, 0.4638], ["C", 0.3333, 0.0, 0.4638], ["C", 0.1667, 0.1667, 0.4638], ["C", 0.3333, 0.5, 0.4638], ["C", 0.5, 0.8333, 0.4638], ["C", 0.5, 0.3333, 0.4638], ["C", 0.6667, 0.6667, 0.4638], ["C", 0.8333, 0.0, 0.4638], ["C", 0.6667, 0.1667, 0.4638], ["C", 0.8333, 0.5, 0.4638], ["C", 0.0, 0.8333, 0.4638], ["C", 0.0, 0.3333, 0.4638], ["Si", 0.1667, 0.6667, 0.4236], ["Si", 0.3333, 0.0, 0.4236], ["Si", 0.1667, 0.1667, 0.4236], ["Si", 0.3333, 0.5, 0.4236], ["Si", 0.5, 0.8333, 0.4236], ["Si", 0.5, 0.3333, 0.4236], ["Si", 0.6667, 0.6667, 0.4236], ["Si", 0.8333, 0.0, 0.4236], ["Si", 0.6667, 0.1667, 0.4236], ["Si", 0.8333, 0.5, 0.4236], ["Si", 0.0, 0.8333, 0.4236], ["Si", 0.0, 0.3333, 0.4236], ["C", 1.0, 0.5, 0.4103], ["C", 0.1667, 0.8333, 0.4103], ["C", 0.0, 0.0, 0.4103], ["C", 0.1667, 0.3333, 0.4103], ["C", 0.3333, 0.6667, 0.4103], ["C", 0.3333, 0.1667, 0.4103], ["C", 0.5, 0.5, 0.4103], ["C", 0.6667, 0.8333, 0.4103], ["C", 0.5, 1.0, 0.4103], ["C", 0.6667, 0.3333, 0.4103], ["C", 0.8333, 0.6667, 0.4103], ["C", 0.8333, 0.1667, 0.4103], ["Si", 1.0, 0.5, 0.3699], ["Si", 0.1667, 0.8333, 0.3699], ["Si", 0.0, 0.0, 0.3699], ["Si", 0.1667, 0.3333, 0.3699], ["Si", 0.3333, 0.6667, 0.3699], ["Si", 0.3333, 0.1667, 0.3699], ["Si", 0.5, 0.5, 0.3699], ["Si", 0.6667, 0.8333, 0.3699], ["Si", 0.5, 1.0, 0.3699], ["Si", 0.6667, 0.3333, 0.3699], ["Si", 0.8333, 0.6667, 0.3699], ["Si", 0.8333, 0.1667, 0.3699], ["C", 0.1667, 0.6667, 0.3564], ["C", 0.3333, 0.0, 0.3564], ["C", 0.1667, 0.1667, 0.3564], ["C", 0.3333, 0.5, 0.3564], ["C", 0.5, 0.8333, 0.3564], ["C", 0.5, 0.3333, 0.3564], ["C", 0.6667, 0.6667, 0.3564], ["C", 0.8333, 0.0, 0.3564], ["C", 0.6667, 0.1667, 0.3564], ["C", 0.8333, 0.5, 0.3564], ["C", 0.0, 0.8333, 0.3564], ["C", 0.0, 0.3333, 0.3564], ["H", 0.1667, 0.6667, 0.3336], ["H", 0.3333, 0.0, 0.3336], ["H", 0.1667, 0.1667, 0.3336], ["H", 0.3333, 0.5, 0.3336], ["H", 0.5, 0.8333, 0.3336], ["H", 0.5, 0.3333, 0.3336], ["H", 0.6667, 0.6667, 0.3336], ["H", 0.8333, 0.0, 0.3336], ["H", 0.6667, 0.1667, 0.3336], ["H", 0.8333, 0.5, 0.3336], ["H", 0.0, 0.8333, 0.3336], ["H", 0.0, 0.3333, 0.3336], ["Si", 0.9981, 0.4982, 0.9994], ["Si", 0.1605, 0.8277, 0.9984], ["Si", 0.0057, 0.0066, 0.9954], ["Si", 0.1628, 0.3308, 0.0017], ["Si", 0.3274, 0.6682, 0.0011], ["Si", 0.3334, 0.1638, 0.0022], ["Si", 0.4955, 0.5029, 0.0019], ["Si", 0.6653, 0.8378, 0.9993], ["Si", 0.4983, 0.0003, 0.0015], ["Si", 0.6619, 0.3346, 0.0002], ["Si", 0.823, 0.6601, 0.9977], ["Si", 0.8279, 0.1646, 0.9998], ["C", 0.1612, 0.6656, 0.0142], ["C", 0.3289, 0.9944, 0.0138], ["C", 0.1668, 0.1657, 0.0133], ["C", 0.3289, 0.4999, 0.0138], ["C", 0.4984, 0.8345, 0.014], ["C", 0.497, 0.3358, 0.0143], ["C", 0.6644, 0.6691, 0.0131], ["C", 0.8357, 0.0012, 0.012], ["C", 0.6633, 0.1681, 0.0138], ["C", 0.8306, 0.4997, 0.0125], ["C", 0.9937, 0.8325, 0.01], ["C", 0.9954, 0.3308, 0.0137], ["Si", 0.1656, 0.6667, 0.0538], ["Si", 0.3323, 0.9978, 0.0539], ["Si", 0.166, 0.1658, 0.0537], ["Si", 0.3325, 0.4998, 0.0541], ["Si", 0.4997, 0.8339, 0.0539], ["Si", 0.4995, 0.334, 0.0542], ["Si", 0.6671, 0.6679, 0.0535], ["Si", 0.8346, 1.0, 0.0528], ["Si", 0.6664, 0.1673, 0.0539], ["Si", 0.8331, 0.5002, 0.0532], ["Si", 0.9981, 0.8332, 0.0523], ["Si", 0.9987, 0.3327, 0.0537], ["C", 0.1667, 0.5, 0.067], ["C", 0.3333, 0.8333, 0.067], ["C", 0.1667, 1.0, 0.067], ["C", 0.3333, 0.3333, 0.067], ["C", 0.5, 0.6667, 0.067], ["C", 0.5, 0.1667, 0.067], ["C", 0.6667, 0.5, 0.067], ["C", 0.8333, 0.8333, 0.067], ["C", 0.6667, 1.0, 0.067], ["C", 0.8333, 0.3333, 0.067], ["C", 0.0, 0.6667, 0.067], ["C", 0.0, 0.1667, 0.067], ["Si", 0.1667, 0.5, 0.1075], ["Si", 0.3333, 0.8333, 0.1075], ["Si", 0.1667, 1.0, 0.1075], ["Si", 0.3333, 0.3333, 0.1075], ["Si", 0.5, 0.6667, 0.1075], ["Si", 0.5, 0.1667, 0.1075], ["Si", 0.6667, 0.5, 0.1075], ["Si", 0.8333, 0.8333, 0.1075], ["Si", 0.6667, 1.0, 0.1075], ["Si", 0.8333, 0.3333, 0.1075], ["Si", 0.0, 0.6667, 0.1075], ["Si", 0.0, 0.1667, 0.1075], ["C", 0.1667, 0.6667, 0.1209], ["C", 0.3333, 0.0, 0.1209], ["C", 0.1667, 0.1667, 0.1209], ["C", 0.3333, 0.5, 0.1209], ["C", 0.5, 0.8333, 0.1209], ["C", 0.5, 0.3333, 0.1209], ["C", 0.6667, 0.6667, 0.1209], ["C", 0.8333, 0.0, 0.1209], ["C", 0.6667, 0.1667, 0.1209], ["C", 0.8333, 0.5, 0.1209], ["C", 0.0, 0.8333, 0.1209], ["C", 0.0, 0.3333, 0.1209], ["Si", 0.1667, 0.6667, 0.1612], ["Si", 0.3333, 0.0, 0.1612], ["Si", 0.1667, 0.1667, 0.1612], ["Si", 0.3333, 0.5, 0.1612], ["Si", 0.5, 0.8333, 0.1612], ["Si", 0.5, 0.3333, 0.1612], ["Si", 0.6667, 0.6667, 0.1612], ["Si", 0.8333, 0.0, 0.1612], ["Si", 0.6667, 0.1667, 0.1612], ["Si", 0.8333, 0.5, 0.1612], ["Si", 0.0, 0.8333, 0.1612], ["Si", 0.0, 0.3333, 0.1612], ["C", 1.0, 0.5, 0.1745], ["C", 0.1667, 0.8333, 0.1745], ["C", 0.0, 0.0, 0.1745], ["C", 0.1667, 0.3333, 0.1745], ["C", 0.3333, 0.6667, 0.1745], ["C", 0.3333, 0.1667, 0.1745], ["C", 0.5, 0.5, 0.1745], ["C", 0.6667, 0.8333, 0.1745], ["C", 0.5, 1.0, 0.1745], ["C", 0.6667, 0.3333, 0.1745], ["C", 0.8333, 0.6667, 0.1745], ["C", 0.8333, 0.1667, 0.1745], ["Si", 1.0, 0.5, 0.2149], ["Si", 0.1667, 0.8333, 0.2149], ["Si", 0.0, 0.0, 0.2149], ["Si", 0.1667, 0.3333, 0.2149], ["Si", 0.3333, 0.6667, 0.2149], ["Si", 0.3333, 0.1667, 0.2149], ["Si", 0.5, 0.5, 0.2149], ["Si", 0.6667, 0.8333, 0.2149], ["Si", 0.5, 1.0, 0.2149], ["Si", 0.6667, 0.3333, 0.2149], ["Si", 0.8333, 0.6667, 0.2149], ["Si", 0.8333, 0.1667, 0.2149], ["C", 0.1667, 0.6667, 0.2284], ["C", 0.3333, 0.0, 0.2284], ["C", 0.1667, 0.1667, 0.2284], ["C", 0.3333, 0.5, 0.2284], ["C", 0.5, 0.8333, 0.2284], ["C", 0.5, 0.3333, 0.2284], ["C", 0.6667, 0.6667, 0.2284], ["C", 0.8333, 0.0, 0.2284], ["C", 0.6667, 0.1667, 0.2284], ["C", 0.8333, 0.5, 0.2284], ["C", 0.0, 0.8333, 0.2284], ["C", 0.0, 0.3333, 0.2284], ["H", 0.1667, 0.6667, 0.2512], ["H", 0.3333, 0.0, 0.2512], ["H", 0.1667, 0.1667, 0.2512], ["H", 0.3333, 0.5, 0.2512], ["H", 0.5, 0.8333, 0.2512], ["H", 0.5, 0.3333, 0.2512], ["H", 0.6667, 0.6667, 0.2512], ["H", 0.8333, 0.0, 0.2512], ["H", 0.6667, 0.1667, 0.2512], ["H", 0.8333, 0.5, 0.2512], ["H", 0.0, 0.8333, 0.2512], ["H", 0.0, 0.3333, 0.2512], ["Al", 0.8213, 0.6605, 0.6914], ["Si", 0.2122, 0.429, 0.6928], ["Al", 0.6659, 0.521, 0.838], ["N", 0.8645, 0.441, 0.8046], ["N", 0.1815, 0.9236, 0.7187], ["O", 0.9705, 0.7833, 0.6685], ["O", 0.7777, 0.2499, 0.663], ["O", 0.3672, 0.258, 0.8728], ["O", 0.1567, 0.6208, 0.7623], ["O", 0.5218, 0.0299, 0.9643], ["N", 0.8175, 0.1598, 0.963], ["N", 0.4996, 0.4891, 0.62], ["N", 0.96, 0.686, 0.7668], ["Al", 0.3366, 0.8517, 0.8376], ["Al", 0.2789, 0.5497, 0.7557], ["Al", 0.6559, 0.9276, 0.8246], ["Si", 0.4207, 0.2766, 0.9049], ["N", 0.8266, 0.1913, 0.7671], ["O", 0.2043, 0.365, 0.6201], ["O", 0.6886, 0.689, 0.752], ["Si", 0.9808, 0.1325, 0.8358], ["N", 0.6481, 0.6656, 0.6962], ["Al", 0.261, 0.2452, 0.843], ["Si", 0.127, 0.7343, 0.7842], ["Al", 0.4809, 0.683, 0.9488], ["O", 0.5059, 0.5221, 0.9655], ["O", 0.7466, 0.7805, 0.8941], ["O", 0.6712, 0.1492, 0.7163], ["Al", 0.1334, 0.3588, 0.8859], ["N", 0.1186, 0.1333, 0.8151], ["N", 0.0449, 0.0306, 0.9578], ["O", 0.4442, 0.1127, 0.7514], ["N", 0.3463, 0.2524, 0.7776], ["N", 0.6504, 0.3129, 0.6196], ["Al", 0.8064, 0.0036, 0.764], ["Al", 0.0726, 0.8905, 0.9396], ["Si", 0.531, 0.8528, 0.6412], ["Si", 0.524, 0.4903, 0.6904], ["O", 0.2765, 0.2475, 0.924], ["O", 0.0262, 0.8488, 0.9051], ["O", 0.5903, 0.3323, 0.8341], ["Al", 0.9719, 0.3243, 0.9475], ["N", 0.0148, 0.4977, 0.9631], ["N", 0.6458, 0.8463, 0.9628], ["N", 0.8525, 0.6227, 0.854], ["O", 0.6509, 0.8317, 0.6218], ["Al", 0.435, 0.4389, 0.7939], ["O", 0.9562, 0.6179, 0.7061], ["N", 0.4246, 0.8848, 0.7253], ["O", 0.7819, 0.6242, 0.9623], ["O", 0.9367, 0.3809, 0.7312], ["Al", 0.6635, 0.4845, 0.6346], ["Si", 0.322, 0.949, 0.7391], ["O", 0.1456, 0.8056, 0.6209], ["N", 0.3981, 0.0432, 0.8244], ["N", 0.0133, 0.5019, 0.6223], ["N", 0.0154, 0.0671, 0.7578], ["O", 0.8915, 0.8208, 0.7183], ["O", 0.5548, 0.5765, 0.8583], ["N", 0.2315, 0.9061, 0.7722], ["O", 0.3513, 0.1477, 0.968], ["N", 0.7035, 0.874, 0.7918], ["Si", 0.5645, 0.1707, 0.8359], ["N", 0.8186, 0.6501, 0.62], ["O", 0.4628, 0.3763, 0.7164], ["N", 0.5668, 0.4555, 0.9149], ["O", 0.1446, 0.3152, 0.9666], ["O", 0.8369, 0.1925, 0.6185], ["Si", 0.5968, 0.9715, 0.7113], ["Si", 0.1556, 0.1927, 0.7799], ["Si", 0.8366, 0.2709, 0.8011], ["Si", 0.6822, 0.1853, 0.6344], ["O", 0.0986, 0.2163, 0.8628], ["O", 0.1571, 0.3474, 0.7665], ["Al", 0.1699, 0.6381, 0.6422], ["Si", 0.6316, 0.4828, 0.9488], ["Si", 0.1643, 0.6553, 0.9505], ["N", 0.1514, 0.7207, 0.8202], ["N", 0.3212, 0.6695, 0.965], ["N", 0.1483, 0.8038, 0.9618], ["N", 0.3573, 0.6696, 0.6266], ["O", 0.3553, 0.865, 0.8802], ["N", 0.2813, 0.5676, 0.7161], ["N", 0.7172, 0.9354, 0.728], ["O", 0.0092, 0.9777, 0.6198], ["N", 0.6479, 0.9941, 0.9121], ["O", 0.6071, 0.1362, 0.8665], ["Al", 0.9515, 0.3507, 0.6469], ["N", 0.6419, 0.5592, 0.7998], ["Al", 0.893, 0.7567, 0.8805], ["Si", 0.7616, 0.2682, 0.7413], ["N", 0.4318, 0.5953, 0.7785], ["Al", 0.7387, 0.942, 0.8847], ["Al", 0.4943, 0.2955, 0.7453], ["O", 0.1143, 0.4514, 0.6668], ["Al", 0.5751, 0.6113, 0.8944], ["N", 0.6931, 0.3748, 0.752], ["Al", 0.9925, 0.5669, 0.7396], ["Al", 0.0161, 0.2536, 0.7402], ["Al", 0.9682, 0.5857, 0.8307], ["Al", 0.0342, 0.8933, 0.7449], ["N", 0.0371, 0.2645, 0.9179], ["Si", 0.1238, 0.2002, 0.9396], ["N", 0.4769, 0.7907, 0.8383], ["N", 0.4626, 0.1475, 0.9165], ["Al", 0.5075, 0.0292, 0.894], ["N", 0.631, 0.3324, 0.9631], ["O", 0.3437, 0.4163, 0.8264], ["Si", 0.6821, 0.0064, 0.947], ["N", 0.364, 0.456, 0.6715], ["Si", 0.4931, 0.1644, 0.9512], ["Si", 0.3586, 0.4894, 0.6363], ["Si", 0.7226, 0.7826, 0.723], ["Al", 0.358, 0.7442, 0.6981], ["Al", 0.3118, 0.688, 0.8926], ["O", 0.1726, 0.6449, 0.9169], ["O", 0.2195, 0.7406, 0.6741], ["Al", 0.9792, 0.8092, 0.6326], ["O", 0.6533, 0.472, 0.6718], ["N", 0.8205, 1.0, 0.85], ["Al", 0.1029, 0.7895, 0.6919], ["N", 0.5341, 0.8701, 0.677], ["N", 0.5438, 0.0097, 0.6242], ["N", 0.2527, 0.5298, 0.8706], ["O", 0.6787, 0.1392, 0.8152], ["O", 0.1043, 0.2752, 0.7073], ["Al", 0.399, 0.5906, 0.8433], ["Si", 0.6161, 0.6966, 0.782], ["Al", 0.7788, 0.5223, 0.7797], ["O", 0.4628, 0.6693, 0.9118], ["O", 0.9551, 0.2554, 0.8206], ["Al", 0.354, 0.0794, 0.7888]]}, "definitions": "The barrier for holes is the channel's valence edge less the insulator's, and that for electrons is the insulator's conduction edge less the channel's. By our own rule, the glass's valence edge passes over one filled level for every 20 anions, which in oxides usually puts it 0.2 to 0.7 eV under the highest, and with nitrogen can put it further. Its conduction edge passes over up to as many empty levels that are spread over fewer than ten atoms.", "run_times": ["r²SCAN and HSE06 on the channel's crystal (8 atoms): 8 s on 16 vCPUs (Intel Xeon).", "melt, quench and vibrations of the glass with PET-MAD, 6 runs (130 atoms): 3,363 to 4,250 s each on 4 vCPUs (AMD EPYC).", "r²SCAN relaxation of the glass in the DFT code, 6 runs (130 atoms): 141 to 482 s each on 16 vCPUs (AMD EPYC, Intel Xeon).", "levels of the glass in the DFT code, once with HSE06 and twice with dielectric-dependent PBE0, 6 runs (130 atoms): 267 to 592 s each on 16 vCPUs (Intel Xeon).", "melt and quench of the insulator on the channel with PET-MAD, 10 runs (300 atoms): 1,216 to 1,930 s each on 16 vCPUs (AMD EPYC, Intel Xeon).", "r²SCAN relaxation of the stack in the DFT code, 10 runs (396 atoms): 212 to 589 s each on 16 vCPUs (Intel Xeon)."]}